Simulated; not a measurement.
{"formula": "BiVO4", "space_group": "I4_1/a", "property": "point defect", "of": {"defect": "Cl on O's site"}, "method": {"name": "r²SCAN supercell at one k-point, searched from several starting structures in PBEsol, relaxed in VASP, given its energies by single points in our DFT code, corrected for its size, and set against HSE06's band edges", "program": "VASP 6.6.1 for the supercells' structures, with our DFT code for their energies, our DFT code for the band edges and the permittivity, and pydefect 0.10.1 for the correction", "known_error": "Twenty donors' levels were 0.15 eV from measured ones on average, but the seven deeper than 0.1 eV were 0.4 off and the worst 1.4; formation energies were 0.5 eV off for Schottky and Frenkel pairs, nearly all in halides, and a like calculation of neutral oxygen vacancies was 0.8 eV off. All those tests but the oxygen vacancies' had VASP's energies for the supercells, and not our DFT code's. The cells weren't relaxed again in our DFT code, which would usually change the energies only slightly. A capture's relaxation and emission peak are more sensitive to that."}, "notes": ["Charges from +1 to −1 were calculated, in a supercell of 60 atoms whose images lie 10.0 Å apart. There, at one mean-value k-point, away from Γ, VASP relaxed seven defect structures with PBEsol, and then, with r²SCAN, the best at each charge that the defect held. A relaxation stops, often at its first step in the second functional, once it is predicted to gain under 4 meV more in the first or 8 meV in the second, and that gain is counted. One that runs out of steps may have up to 50 meV left. The size correction (after Kumagai and Oba) uses a static permittivity of 67 to 90 by axis.", "Only the nearest neighbours are listed, so longer bonds may be left out. In such a compound of Bi and V, HSE06's gap may be too wide as well as too narrow, and the levels' depths err with it. The edges' error also passes into the formation energies of charged states, and of those with a shallow or localised carrier.", "The remaining notes are on the crystal's structure and ground state.", "With spin–orbit coupling a gap in r²SCAN is usually too narrow, so it needn't be nearer the real one than the gap without."], "caution": "Some of these results are doubtful; see the notes after them.", "values": {"host_band_gap_eV": 3.29, "stable_charges": [1, 0], "further_charges_may_be_stable": true, "transition_levels": [{"charges": "+1/0", "above_valence_band_eV": 2.26, "below_conduction_band_eV": 1.03}], "formation_energy_with_fermi_level_at_valence_band_top_eV": {"+1": -0.62, "0": 1.64}, "formation_energy_with_fermi_level_in_mid_gap_eV": 1.03, "growth_for_these_energies": {"favours_the_defect": "most", "chemical_potentials_from_elements_at_0_K_eV": {"Cl": -1.38, "O": -1.95}, "in_equilibrium_with": ["solid V₉O₁₇", "solid V₆O₁₃ from the Materials Project", "solid BiOCl from the Materials Project"]}, "unpaired_electrons": {"+1": 0, "0": 1}, "capture_of_a_carrier": {"charge_before": 0, "captures": "hole", "zero_phonon_line_eV": 2.26, "relaxation_energy_eV": 0.8, "mean_phonon_energy_meV": 71, "huang_rhys_factor": 11.2, "classical_barrier_to_nonradiative_capture_eV": 0.68, "emission_peak_if_radiative_eV": 1.47, "emission_width_at_300_K_eV": 0.6}}, "structure": {"origin_choice": 2, "cell": {"a": 5.121, "c": 11.621}, "sites": [["Bi", "4a", 0, 0.25, 0.125], ["V", "4b", 0, 0.25, 0.625], ["O", "16f", 0.1391, 0.0011, 0.7037]], "relaxed_in": "r²SCAN", "starting_structure": "a measured one from the Crystallography Open Database"}, "ground_state": {"method": "r²SCAN", "program": "our DFT code", "energy_above_hull_meV_per_atom": 0, "magnetic_order": "none"}, "notes_on_the_results": {"notes": ["Aligned by the mean electrostatic potential, HSE06's valence-band top lies 0.46 eV below r²SCAN's, and its conduction-band bottom 0.42 eV above r²SCAN's, whose gap is 2.41 eV with the supercell's settings. These values leave out spin–orbit coupling, which narrows the ground state's gap by 0.14 eV. Unless it is said below, a deep level stays put while those edges move, so its depth changes by that edge's shift.", "The formation energies and levels are from single points in our DFT code with r²SCAN, at the same k-point, on the structures that VASP relaxed: the perfect cell's and the defect's at charges of +1 and 0. The elements' energies are our DFT code's too, as the chemical potentials are. The structures, the spins, the orbitals that decide which states count and the relaxation that follows a capture are VASP's. So are r²SCAN's own gap and band edges above.", "At a charge of +1, it has 1 V at 2.38 Å, 2 Bi at 2.71 to 2.78 Å and 4 O at 2.79 to 2.90 Å, where O had 1 V at 1.72 Å, 2 Bi at 2.43 to 2.47 Å and 4 O at 2.77 Å, and one V atom has moved 0.8 Å away from the defect's site. At a charge of 0, with one unpaired electron and 81% of the atoms' spin on one V, it has 1 V at 2.35 Å, 2 Bi at 2.71 to 2.76 Å and 1 O at 2.83 Å, where O had 1 V at 1.72 Å, 2 Bi at 2.43 to 2.47 Å and 1 O at 2.78 Å, and one V atom has moved 0.8 Å away from the defect's site.", "At a charge of 0 the defect can capture a hole from the valence-band top, which frees 2.26 eV. The atoms then move, by 2.8 amu^½ Å in mass-weighted distance, and give 0.80 eV to phonons, so the emission peaks at 1.47 eV. Of that relaxation, 0.27 eV is the correction for the cell's size, mostly for the ions' polarisation beyond it. The motion and its forces are only those within the cell. By the forces that set off that motion, the phonons' mean energy is 71 meV, and so the Huang–Rhys factor is 11. That makes the band 0.56 eV wide at half its height in the cold, and 0.60 eV at 300 K. The two states' parabolas cross 0.68 eV up, which is the classical barrier to capture without light. Any error in HSE06's gap passes into these energies. Stiff modes rule the phonons' mean energy, so the Huang–Rhys factor is a lower bound. In our tests in GaN, this method's emission peaks were 0.15 to 0.9 eV too low.", "At a charge of −1 the extra electrons spread widely from each of the search's usual starting structures that settled in PBEsol, whose conduction band lies too low. So three distorted starting structures were relaxed again at a k-point where that band lies 0.13 eV higher. None gave a settled structure with those electrons localised in the gap. A DX centre isn't ruled out.", "Cl₂ and O₂ are taken as no richer than at 1000 K and 1 bar, and all else is at 0 K. With the Fermi level less than 0.62 eV above the valence-band top its energy is below zero, so it would form until it had pushed the Fermi level back.", "The remaining notes are on the crystal's structure and ground state.", "The crystal's relaxation began in space group C2/c with 12 atoms in the primitive cell, and ended within 0.03 Å of the higher symmetry of space group I4_1/a.", "Without spin–orbit coupling, a wide gap in r²SCAN of an oxide of Bi is typically within about 10% of the measured edge of absorption."]}, "run_times": {"this_property": ["Our DFT code, r²SCAN single point, 4 runs: from 6 s (12 atoms, 75 k-points) to 55 s (60 atoms, 1 k-point) on 4 vCPUs, summing to 2.2 min.", "Our DFT code, HSE06 single point with band energies (12 atoms, 75 k-points, bands at 5 k-points): 73 s on 16 vCPUs (AMD EPYC).", "Our DFT code, r²SCAN single point with band energies (12 atoms, 128 k-points, bands at 4 k-points): 7 s on 4 vCPUs (AMD EPYC).", "Our DFT code, r²SCAN DFPT Γ-point phonons, permittivity and Born charges with their ground state (12 atoms, 128 k-points, further k-points of its own for the field's response): 29 s on 16 vCPUs (AMD EPYC).", "Our DFT code, r²SCAN DFPT Γ-point phonons with their ground state (12 atoms, 432 k-points): 52 s on 16 vCPUs (Intel Xeon).", "pydefect, finite-size charge corrections, 8 runs: 2 to 3 s each on 4 vCPUs, summing to 17 s.", "Its runs, timed or not, include those on the perfect crystal, and any on an element, but not those behind its hull of competing phases."]}}